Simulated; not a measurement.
{"formula": "La2TiPt4Ge3", "space_group": "P-4m2", "property": "magnetic ground state among collinear orders", "method": {"name": "r²SCAN", "program": "dft", "known_error": "On metals with no moment on V to Ni or in an f shell in our tests, it told rightly whether a magnet has a net moment or is an antiferromagnet in 4 of 7, gave moments to 7 of 18 that have no magnetic order, and made weak magnets' moments several times too large. Its competing phases and elements may have used any of our builds. Put on one zero, their energies agreed within 0.13 meV per atom in nine of ten, but about one magnetic run in fifty ended in another state."}, "notes": ["The moments are spins alone, and a site's is that within a sphere whose radius is about 0.4 of its atom's shortest bond.", "The values with spin–orbit coupling rest on a further run, with no atom moved and the spins started along c. All the others leave it out."], "caution": "Some of these results are doubtful; see the notes after them.", "values": {"magnetic_order": "antiferromagnetic", "kind_of_order_is_decided_in_this_method": false, "net_moment_μB_per_formula_unit": 0.0, "site_moments_μB": {"La": [0.03, -0.03], "Ti": [0.4, -0.4]}, "with_spin_orbit": {"sizes_of_spin_moments_μB": {"Ti": 0.32}}, "without_it_on_the_same_k_points": {"sizes_of_spin_moments_μB": {"Ti": 0.41}}, "list_of_orders": [{"order": "the ground state's order (spins opposed in all of the Ti–Ti pairs at 10.33 Å)", "energy_meV_per_magnetic_atom": -4.4}, {"order": "parallel spins", "energy_meV_per_magnetic_atom": 0}, {"order": "no moments", "energy_meV_per_magnetic_atom": 2.0}]}, "structure": {"cell": {"a": 4.352, "c": 10.334}, "sites": [["La", "2g", 0, 0.5, 0.2538], ["Ti", "1a", 0, 0, 0], ["Pt", "1c", 0.5, 0.5, 0.5], ["Pt", "1d", 0, 0, 0.5], ["Pt", "2g", 0, 0.5, 0.8682], ["Ge", "1b", 0.5, 0.5, 0], ["Ge", "2g", 0, 0.5, 0.6289]], "relaxed_in": "r²SCAN", "starting_structure": "a calculated one from the Alexandria database"}, "ground_state": {"method": "r²SCAN", "program": "dft", "energy_above_hull_meV_per_atom": 58}, "notes_on_the_results": {"notes": ["By their coarse meshes of k-points, the list's energies can be several meV off.", "The magnetic order is undecided, since the lowest states are too close to rank with confidence. One of them has a net moment of 0.4 μB per formula unit, and the values are for another. Spins are parallel out to 9.73 Å, and opposed in all of the Ti–Ti pairs at 10.33 Å and in all at 11.21 Å. The spins form alternating (001) layers, 10.3 Å apart. DFT often gives a metal weak moments that the real one lacks, so this one's may not be real.", "This is the lowest state found from eight collinear starts. The list's distances and energies, per Ti, are from rougher runs with fewer k-points, on the structure relaxed from parallel spins. With the full k-points, and relaxed only where that promised a gain, this state lies 3.4 meV per Ti below parallel spins. Relaxing this order promised next to no gain, so its structure is the one to which the parallel start relaxed."]}}